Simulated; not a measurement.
{"formula": "SmRu2", "space_group": "P6_3/mmc", "property": "magnetic ground state among collinear orders", "method": {"name": "r²SCAN", "program": "our DFT code", "known_error": "On metals with no moment on V to Ni or in an f shell in our tests, it told rightly whether a magnet has a net moment or is an antiferromagnet in 4 of 7, gave moments to 7 of 18 that have no magnetic order, and made weak magnets' moments several times too large. Its competing phases and elements may have used one too. Put on one zero, their energies agreed within 0.13 meV per atom in nine of ten, but about one magnetic run in fifty ended in another state."}, "notes": ["The moments are spins alone, and a site's is that within a sphere whose radius is about 0.4 of its atom's shortest bond.", "A label such as Ru2 counts that element's sites, in the structure's order.", "Sm is calculated as trivalent, with its 4f electrons held in the core, so their moment and levels are left out. Its PAW file is pslibrary's, regenerated with an added f projector that was set by agreement with VASP."], "caution": "Some of these results are doubtful; see the notes after them.", "structure": {"cell": {"a": 5.261, "c": 9.059}, "sites": [["Sm", "4f", "1/3", "2/3", 0.0668], ["Ru", "2a", 0, 0, 0], ["Ru", "6h", 0.8306, 0.6612, 0.25]], "relaxed_in": "r²SCAN", "starting_structure": "a calculated one from the Materials Project"}, "values": {"magnetic_order_without_4f_moments": "antiferromagnetic", "kind_of_order_is_decided_in_this_method": false, "net_moment_without_4f_moments_μB_per_formula_unit": 0.0, "site_moments_without_4f_moments_μB": {"Ru2": [0.4, -0.4]}, "list_of_orders": [{"order": "the ground state's order (spins opposed in all of the Ru2–Ru2 pairs at 4.78 Å)", "energy_meV_per_magnetic_atom": -0.6}, {"order": "no moments", "energy_meV_per_magnetic_atom": 0}]}, "ground_state": {"method": "r²SCAN", "program": "our DFT code", "energy_above_hull_meV_per_atom": 0}, "notes_on_the_results": {"notes": ["By their coarse meshes of k-points, the list's energies can be several meV off.", "Learned potentials relaxed some other structures of this formula and put them higher, and DFT didn't calculate them, so one may still be lower.", "The magnetic order is undecided, since the lowest states are too close to rank with confidence. The values are for one of them. Spins are parallel out to 4.56 Å, and opposed in all of the Ru2–Ru2 pairs at 4.79 Å and in none at 5.26 Å. The spins form alternating (001) layers, 4.5 Å apart. DFT often gives a metal weak moments, outside its 4f shells, that the real one lacks, so this one's may not be real.", "This is the lowest state found from 11 collinear starts. The list's distances and energies, per magnetic atom, are from rougher runs with fewer k-points, on the structure relaxed from parallel spins. With the two compared states relaxed and with the full k-points, this state lies 0.7 meV per magnetic atom below the state without moments. The atoms that count as magnetic here are 3/4 of the Ru.", "The ground state leaves out spin–orbit coupling, which is strong on Ru, and can change or remove the moments, and with them the order and any gap."]}}